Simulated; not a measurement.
{"formula": "Rb2MnZr2Se6", "space_group": "C2/m", "property": "refractive index and optical absorption", "method": {"name": "r²SCAN+rVV10 by independent particles, moved to HSE06's gap, without excitons, local fields, phonons or spin–orbit coupling", "program": "dft", "known_error": "We have no test on magnets, and in our tests on 54 other crystals with direct gaps over 1.2 eV, it missed the refractive index measured below the gap by 3% on average."}, "notes": ["In a magnet one shift for all transitions is crude, and those within an ion's own shell, which colour many such crystals, are missing.", "The onsets share the error of HSE06's gap. In our tests on eight chalcogenides of divalent manganese, HSE06 missed the measured gap by 0.3 eV on average, and was about 1 eV too narrow in the one oxide.", "The remaining notes are on the crystal's structure and ground state.", "Without a U, the gap in r²SCAN+rVV10 of a compound with moments on an open d shell can be several times too narrow.", "r²SCAN+rVV10 can choose the wrong magnetic order, or give one to a crystal that really has none."], "values": {"refractive_index_at_long_wavelengths": 2.58, "electronic_permittivity": 6.67, "refractive_index_at_589_nm": 3.26, "refractive_index_at_589_nm_by_polarisation": {"perpendicular to the ab plane": 2.54, "at 23° from a": 3.44, "at 23° from b": 3.7}, "birefringence_at_long_wavelengths": 0.369, "birefringence_at_589_nm": 1.157, "abbe_number": null, "onset_of_direct_absorption_at_1_per_μm_eV": 1.98, "onset_above_band_gap_eV": 0.18, "onset_of_direct_absorption_at_10_per_μm_eV": 2.21, "direct_absorption_at_589_nm_per_μm": 4.3, "efficiency_of_an_ideal_solar_cell_0.5_μm_thick_by_direct_absorption_percent": 21.6}, "structure": {"cell": {"a": 6.749, "b": 11.661, "c": 8.356, "beta": 105.34}, "sites": [["Rb", "4g", 0, 0.1653, 0], ["Mn", "2c", 0, 0, 0.5], ["Zr", "4h", 0, 0.3329, 0.5], ["Se", "4i", 0.2787, 0, 0.3113], ["Se", "8j", 0.2308, 0.1673, 0.6876]], "relaxed_in": "r²SCAN+rVV10", "starting_structure": "a calculated one from the Alexandria database"}, "ground_state": {"method": "r²SCAN+rVV10", "program": "dft", "energy_above_hull_meV_per_atom": 0, "magnetic_order": "antiferromagnetic"}, "notes_on_the_results": {"notes": ["Every transition is moved up by 0.67 eV, which makes the least direct gap 1.83 eV, as in HSE06. The band gap in HSE06 is 1.80 eV, and without phonons nothing is absorbed between the two.", "The transition across r²SCAN+rVV10's least direct gap is forbidden or nearly so: its Kane energy 2|p|²/m is under 0.01 eV. The first transition at that point whose mean Kane energy is 1 eV or more lies 0.77 eV higher.", "Some polarisation reaches 1 per μm at 1.94 eV, and at 2.25 eV all of them do, a spread of 0.31 eV. The first polarisation lies at 39° from a and the last perpendicular to the ab plane, 87° apart.", "Up to 9 eV, the mean ε₂, smoothed by 0.1 eV, has peaks of 4.8 at 2.4 eV, 8.5 at 3.3 eV and 7.2 at 5.9 eV.", "Light of 589 nm lies above the direct gap, so the index there is the real part of a complex one, which we haven't tested and which can change fast with the wavelength. The mean index doesn't rise from 656 nm to 486, where it is 3.01 and 2.65, so it has no Abbe number.", "Sunlight (AM1.5G) offers 19.5 mA/cm² above the band gap of 1.80 eV, of which a film 500 nm thick on a mirror, with no reflection at its front, absorbs 15.6. With only the radiative loss of a perfect absorber with that gap, a film's efficiency would be 21.6%."]}, "run_times": {"this_property": ["HSE06 single point with band energies (22 atoms, 12 k-points, bands at 7 k-points, spin-polarised): 99 s on 32 vCPUs (Intel Xeon).", "r²SCAN+rVV10 single point with independent-particle optics (22 atoms, 72 k-points, 295 bands, k·p interpolation between the k-points, spin-polarised): 4.5 min on 16 vCPUs (Intel Xeon).", "r²SCAN+rVV10 single point with independent-particle optics (22 atoms, 72 k-points, 1 k-point for the optics, 65 empty bands, spin-polarised): 2.4 min on 16 vCPUs (Intel Xeon).", "Together these used 2.7 vCPU-hours."]}}